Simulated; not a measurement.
{"formula": "CsNaLiH3", "space_group": "Cmcm", "property": "relaxed structure and formation energy", "method": {"name": "r²SCAN", "program": "dft", "known_error": "On compounds other than oxides and halides in our tests, it missed measured formation enthalpies by 0.06 eV per atom and volumes by 1.6% on average. Its competing phases and elements may have used any of our builds. Put on one zero, their energies agreed within 0.13 meV per atom in nine of ten, but about one magnetic run in fifty ended in another state."}, "notes": ["A learned potential took the relaxation's first steps, and DFT finished it. No distortion of lower symmetry was looked for, except any that an order of spins or orbitals brings, so the crystal may be unstable against one.", "The hull is built from a list of measured and predicted phases of these elements, in the same method. Most of those were relaxed by a learned potential and then loosely by DFT, which in a few left the potential's cell as it was.", "The formation energy leaves out zero-point energy, which matters with so much hydrogen.", "A label such as H1 counts that element's sites, in the structure's order.", "The formation energy is relative to bcc Cs, bcc Na, bcc Li and H₂ molecules.", "Our list of phases has no other structure of this formula, so none was compared.", "The gap in r²SCAN is typically 20 to 30% too narrow, by our tests."], "structure": {"cell": {"a": 6.085, "b": 10.958, "c": 6.061}, "sites": [["Cs", "4c", 0, 0.2435, 0.25], ["Na", "4c", 0, 0.562, 0.25], ["Li", "4c", 0, 0.9419, 0.25], ["H", "4c", 0, 0.7682, 0.25], ["H", "8e", 0.2299, 0, 0]], "relaxed_in": "r²SCAN", "before_relaxation": {"source": "a calculated one from the Alexandria database", "space_group": "Cmcm", "cell": {"a": 6.071, "b": 10.977, "c": 6.044}, "sites": [["Cs", "4c", 0, 0.242, 0.25], ["Na", "4c", 0, 0.5622, 0.25], ["Li", "4c", 0, 0.9423, 0.25], ["H", "4c", 0, 0.7684, 0.25], ["H", "8e", 0.228, 0, 0]]}}, "values": {"formation_energy_eV_per_atom": -0.308, "energy_above_hull_meV_per_atom": 35, "cohesive_energy_eV_per_atom": 2.03, "band_gap_eV": 3.44, "gap_is_direct": false, "least_direct_gap_eV": 3.69, "density_g_per_cm3": 2.73, "volume_Å3_per_atom": 16.84, "magnetic_order": "none", "dimensions_of_bonding": 3, "is_polar": false, "nearest_neighbours_Å": {"Li–H": 1.9, "Na–H": 2.26, "Cs–H": 3.03}, "neighbours": {"Cs": "12 H at 3.03 to 3.59 Å, 1 Li at 3.30 Å and 1 Na at 3.49 Å [distorted CsH₁₂ cuboctahedron]", "Na": "5 H (1 at 2.26 and 4 at 2.34 Å) [NaH₅ square pyramid]", "Li": "5 H (1 at 1.90 and 4 at 2.16 Å) [LiH₅ square pyramid]", "H1": "1 Li at 1.90 Å, 1 Na at 2.26 Å and 4 Cs (2 at 3.03 and 2 at 3.05 Å)", "H2": "2 Li at 2.16 Å, 2 Na at 2.34 Å and 4 Cs (2 at 3.37 and 2 at 3.59 Å)"}, "shortest_distances_of_other_pairs_Å": {"Li–Li": 3.29, "Na–Li": 3.32, "Na–Na": 3.32}, "lowest_mixture_of_other_formulas": [{"formula": "CsLiH2", "space_group": "C2/c", "share_of_atoms": 0.667, "formation_energy_eV_per_atom": -0.37, "structure_is_by_analogy": true}, {"formula": "NaH", "space_group": "Fm-3m", "share_of_atoms": 0.333, "formation_energy_eV_per_atom": -0.288, "structure_is_from": "the Materials Project"}], "energy_above_that_mixture_meV_per_atom": 35}, "notes_on_the_results": {"notes": ["Through its 5 H, Na shares edges with 2 Na and 2 Li, and corners with 5 Li. Through its 5 H, Li shares edges with 2 Na and 2 Li, and corners with 5 Na. That count leaves out Cs.", "No moments survive from a start with parallel spins.", "The band gap is indirect, from Γ to the zone-boundary point k = (0.5, 0.5, 0.5). The least direct gap lies at a point near k = (0, 0.45, 0). Here k is in the reciprocal axes of the conventional cell."]}, "run_times": {"relaxation_and_ground_state": ["The learned potential PET-MAD, first guess at the structure, which DFT may not use (12 atoms): 17 s on 4 vCPUs (AMD EPYC).", "r²SCAN single point, 2 runs (12 atoms): 13 s (60 k-points, spin-polarised) and 16 s (200 k-points) on 4 vCPUs (Intel Xeon).", "r²SCAN relaxation (12 atoms, 60 k-points, 5 steps): 18 s on 4 vCPUs (Intel Xeon).", "r²SCAN single point with band energies, 2 runs (12 atoms, 60 k-points): 13 s (bands at 23 k-points) and 17 s (bands at 59 k-points) on 4 vCPUs (Intel Xeon).", "Together these used 6.3 vCPU-minutes."]}}